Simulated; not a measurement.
{"formula": "La2Au4AlSi3", "space_group": "P-4m2", "property": "electric field gradients and quadrupole couplings", "method": {"name": "r²SCAN", "program": "dft", "known_error": "These runs use's own PAW data, which differ from the ground state's."}, "notes": ["The gradients are for atoms at rest. Vzz is the tensor's principal value of largest size. A coupling is the size of eQVzz/h, for the isotope's tabulated quadrupole moment Q (Stone, IAEA, INDC(NDS)-0833, 2021). A site's number counts its element's sites in the structure's order.", "Spin–orbit coupling is left out, which can move the gradients at and beside Au. In our tests it moved some heavy elements' by next to nothing, and Bi's in Bi₂Se₃ by over half."], "caution": "Some of these results are doubtful; see the notes after them.", "structure": {"cell": {"a": 4.354, "c": 10.455}, "sites": [["La", "2g", 0, 0.5, 0.2445], ["Au", "1a", 0, 0, 0], ["Au", "1b", 0.5, 0.5, 0], ["Au", "2g", 0, 0.5, 0.6287], ["Al", "1c", 0.5, 0.5, 0.5], ["Si", "1d", 0, 0, 0.5], ["Si", "2g", 0, 0.5, 0.867]], "relaxed_in": "r²SCAN", "starting_structure": "a calculated one from the Alexandria database"}, "values": {"sites": {"La": {"Vzz_1e21_V_per_m2": 5.39, "asymmetry": 0.77, "isotope": "139La", "quadrupole_coupling_size_MHz": 26.8, "highest_NQR_line_MHz": 5.38}, "Au1": {"Vzz_1e21_V_per_m2": -16.6, "asymmetry": 0.0, "Vzz_axis": "along c", "isotope": "197Au", "quadrupole_coupling_size_MHz": 220, "highest_NQR_line_MHz": 110}, "Au2": {"Vzz_1e21_V_per_m2": -16.1, "asymmetry": 0.0, "Vzz_axis": "along c", "isotope": "197Au", "quadrupole_coupling_size_MHz": 213, "highest_NQR_line_MHz": 107}, "Au3": {"Vzz_1e21_V_per_m2": 3.82, "asymmetry": 0.23, "Vzz_axis": "at right angles to c", "isotope": "197Au", "quadrupole_coupling_size_MHz": 50.6, "highest_NQR_line_MHz": 25.5}, "Al": {"Vzz_1e21_V_per_m2": -2.51, "asymmetry": 0.0, "isotope": "27Al", "quadrupole_coupling_size_MHz": 8.91, "highest_NQR_line_MHz": 2.67}, "Si1": {"Vzz_1e21_V_per_m2": -2.79, "asymmetry": 0.0}, "Si2": {"Vzz_1e21_V_per_m2": 0.75, "asymmetry": 0.44}}}, "ground_state": {"method": "r²SCAN", "program": "dft", "energy_above_hull_meV_per_atom": 10, "magnetic_order": "none"}, "notes_on_the_results": {"notes": ["By Löwdin's projections in the DFT code, Au1's d orbitals hold 9.56 electrons, and dxy + dx²−y² − (dxz + dyz)/2 − dz² is +0.04, with z along the axis of Vzz; Au2's d orbitals hold 9.56 electrons, and dxy + dx²−y² − (dxz + dyz)/2 − dz² is +0.03, with z along the axis of Vzz; Au3's d orbitals hold 9.49 electrons, and dxy + dx²−y² − (dxz + dyz)/2 − dz² is +0.01, with z along the axis of Vzz. These counts move charge from anions to cations, so they compare only between sites with like neighbours, and to about 0.03 electron. A positive imbalance makes Vzz more positive, but uneven p orbitals, which aren't counted, often outweigh it.", "The gradient at Au1, Au2 and Au3 is less sure than the known error says. Those of linear gold(I) were 11 to 38% too small, and those of square-planar gold(III) up to 1.9 mm/s off, most of all where the measured one is near zero.", "At La, Al, Si1 and Si2, a coarser mesh of k-points may change the gradient by up to a quarter, or by 0.04 × 10²¹ V/m² where it is small."]}, "run_times": {"this_property": ["r²SCAN single point with electric field gradients (10 atoms, 1,960 k-points): 1.7 min on 4 vCPUs (Intel Xeon).", "r²SCAN single point with electric field gradients on a coarser k-mesh as a check (10 atoms, 968 k-points): 41 s on 4 vCPUs (Intel Xeon).", "r²SCAN single point (10 atoms, 432 k-points): 29 s on 4 vCPUs (AMD EPYC).", "Together these used 12 vCPU-minutes."]}}